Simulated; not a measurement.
{"material": "amorphous Si₄₂C₄₀H₁₈ at 2.102 g/cm³", "family": "covalent amorphous films", "design": {"base": "Si", "second": "H", "second_percent": 18, "third": "C", "third_percent": 40, "fourth": null, "fourth_percent": 0, "packing": 86}, "nominal_atomic_percent": {"C": 40.0, "H": 18.0, "Si": 42.0}, "method": "One cell of this glass, which learned potentials quenched from the melt and DFT then relaxed. One cell's values scatter about the glass's. Springs hindered gas molecules from forming while it was hot, and where there is Si they also hinder any O from bonding to C or H. The density is an input. So fast a quench leaves far more dangling bonds than a real film has, and the composition may really crystallise or unmix. VASP then calculated the cells in r²SCAN+rVV10 at one k-point, without spin. A cell counts as relaxed if no force is over 0.15 eV/Å. A learned potential proposes how the ions follow a strain or a field, and directions in which it slides are pinned. That can leave one cell's modulus a fifth too high. The moduli are Voigt's averages, an upper bound. Neighbours are counted within 0.4 Å of the sum of their covalent radii but not across four-membered rings, and their means are over the atoms other than hydrogen. The mean bond length averages each kind of bond's median, and leaves out bonds to hydrogen. The formation energy is from the elements' crystals and molecules, whose runs had their own cutoff and k-meshes, with no correction. The electrons' responses are plain r²SCAN's. The spectrum is of independent electrons on a finer mesh, with the empty bands raised by HSE06's shift. The index is at 633 nm, from ε∞ in a finite field, with that spectrum's dispersion. A defect's absorption can pull a cell's index below √ε∞.", "check_against_measurements": {"summary": "Against measurements on deposited films, at their measured densities, this method's mean error, and its root-mean-square error in a change, were: Young's modulus 15% high and 31% (9 cases, and 4 with no value); index 31% high and 76% (10 cases, and 7 with no value); dielectric constant κ 4% low and 23% (13 cases, and 1 with no value). Over amorphous materials of all sorts, they were 1% high and 2% for 50 bond lengths, and 1% high and 13% for 53 coordination numbers. The index did no better than predicting no change. No formation energy or thermal conductivity was compared.", "properties": {"Young's modulus": {"bar": "missed, with an error in a change of 31%, against a bar of 22% and 143% for predicting no change", "least_change_taken_as_resolved": "37%"}, "dielectric constant κ": {"bar": "missed, with an error in a change of 23%, against a bar of 15% and 40% for predicting no change", "least_change_taken_as_resolved": "27%"}, "mean bond length": {"bar": "missed, with an error in a change of 2.7% among films, against a bar of 2% and 22% for predicting no change", "least_change_taken_as_resolved": "4%"}, "mean coordination number": {"bar": "missed, with an error in a change of 13% (15% among films), against a bar of 10% and 69% for predicting no change", "least_change_taken_as_resolved": "17%"}}, "failed": {"refractive index": "an error in a change of 76%, against a bar of 3.5% and 18% for predicting no change"}}, "atoms_in_the_cell": {"C": 45, "H": 20, "Si": 47}, "density_g_per_cm3": 2.102, "youngs_modulus_gpa": 126.957, "mean_coordination": 3.913, "mean_bond_length_angstrom": 1.94, "formation_energy_ev_per_atom": 0.21, "pressure_gpa": -6.858, "static_dielectric_constant": 9.49, "refractive_index": 2.558, "bulk_modulus_gpa": 75.199, "shear_modulus_gpa": 52.09, "electronic_dielectric_constant": 5.843, "hse06_gap_between_levels_at_gamma_ev": 1.277, "failures": [], "structure_from_the_learned_potential": {"cubic_cell_side_angstrom": 11.411, "positions_angstrom": {"C": [[1.854, 11.09, 8.075], [4.364, 1.168, 7.128], [6.049, 1.043, 9.974], [3.23, 11.339, 3.11], [9.328, 1.771, 10.051], [2.864, 6.527, 5.14], [3.536, 4.083, 6.567], [0.102, 8.545, 7.294], [9.619, 9.507, 2.666], [0.833, 9.048, 1.795], [1.845, 8.745, 2.976], [9.661, 3.339, 1.399], [1.386, 2.585, 2.333], [4.67, 1.443, 5.703], [7.086, 9.449, 3.695], [1.293, 5.705, 8.233], [9.91, 2.078, 3.882], [10.629, 1.799, 6.609], [9.464, 10.731, 8.224], [11.104, 0.825, 1.129], [5.037, 1.348, 1.155], [2.423, 7.249, 11.107], [7.009, 3.147, 3.154], [11.352, 6.749, 3.526], [7.417, 1.514, 7.536], [8.635, 8.154, 6.103], [9.353, 10.723, 5.546], [0.432, 3.46, 10.754], [2.109, 1.692, 5.387], [4.014, 3.576, 3.572], [6.726, 9.968, 0.578], [9.092, 4.89, 5.078], [0.498, 4.302, 5.575], [6.616, 10.376, 6.902], [3.489, 9.926, 0.601], [8.096, 0.691, 1.446], [5.356, 8.336, 5.444], [4.726, 8.145, 2.208], [3.057, 8.085, 7.912], [2.803, 5.779, 2.479], [2.668, 1.328, 11.001], [2.645, 9.806, 5.81], [6.048, 5.972, 3.614], [0.449, 11.287, 3.913], [1.76, 2.623, 8.225]], "H": [[4.691, 3.489, 10.953], [8.193, 5.812, 7.542], [4.754, 5.851, 0.564], [9.14, 10.358, 9.196], [1.571, 6.597, 11.362], [5.2, 8.027, 10.875], [6.147, 5.741, 2.542], [6.579, 4.252, 5.66], [7.289, 3.527, 9.413], [1.089, 9.661, 10.486], [6.562, 7.7, 7.974], [9.355, 4.565, 10.319], [3.831, 5.787, 9.247], [4.44, 4.701, 6.563], [9.602, 4.378, 1.754], [10.114, 7.233, 1.075], [9.527, 10.589, 11.073], [7.238, 2.303, 6.802], [4.365, 3.188, 9.04], [7.304, 9.681, 11.1]], "Si": [[1.438, 0.99, 9.203], [3.575, 2.772, 7.873], [10.924, 2.326, 2.317], [1.07, 4.028, 9.184], [0.897, 2.574, 6.464], [1.801, 1.137, 3.635], [5.43, 2.346, 2.806], [2.776, 0.16, 6.593], [10.057, 3.224, 5.39], [2.755, 6.819, 9.155], [3.619, 2.833, 5.204], [9.522, 0.587, 0.15], [3.431, 9.466, 2.396], [5.904, 7.866, 3.687], [1.765, 6.968, 3.605], [9.952, 9.432, 6.916], [8.776, 9.336, 4.462], [10.003, 3.383, 10.939], [5.165, 9.001, 0.585], [9.104, 6.341, 6.49], [3.606, 8.11, 6.159], [8.211, 11.326, 6.963], [8.421, 2.291, 2.472], [2.027, 5.237, 6.359], [7.885, 10.201, 2.105], [6.5, 0.436, 0.391], [5.93, 10.1, 5.08], [11.301, 6.813, 7.516], [5.891, 0.477, 7.994], [6.802, 8.494, 6.751], [10.462, 0.63, 4.989], [10.701, 7.962, 2.229], [1.175, 2.08, 0.374], [3.676, 6.696, 1.123], [3.468, 0.298, 1.045], [7.588, 2.072, 9.315], [7.206, 4.554, 4.339], [4.15, 5.523, 3.874], [4.856, 0.491, 4.166], [1.766, 9.341, 7.531], [10.833, 5.478, 4.596], [4.565, 2.014, 10.866], [1.809, 10.068, 4.265], [1.877, 9.016, 0.15], [10.415, 0.958, 8.557], [11.185, 10.624, 2.265], [2.505, 3.969, 2.65]]}}, "structure_relaxed_by_dft": {"cubic_cell_side_angstrom": 11.411, "positions_angstrom": {"C": [[1.927, 11.142, 8.013], [4.45, 1.264, 7.179], [6.039, 1.035, 9.995], [3.228, 11.337, 3.114], [9.326, 1.768, 10.055], [2.898, 6.549, 5.128], [3.577, 4.117, 6.583], [0.139, 8.566, 7.271], [9.615, 9.498, 2.664], [0.82, 9.038, 1.764], [1.818, 8.726, 2.971], [9.644, 3.341, 1.391], [1.376, 2.578, 2.329], [4.507, 1.395, 5.765], [7.074, 9.452, 3.68], [1.317, 5.727, 8.231], [9.887, 2.064, 3.877], [10.6, 1.814, 6.605], [9.481, 10.721, 8.227], [11.11, 0.823, 1.127], [5.054, 1.352, 1.201], [2.444, 7.246, 11.091], [7.009, 3.145, 3.173], [11.341, 6.725, 3.516], [7.407, 1.501, 7.559], [8.657, 8.145, 6.09], [9.336, 10.723, 5.545], [0.434, 3.451, 10.735], [2.068, 1.689, 5.357], [4.008, 3.575, 3.593], [6.713, 9.96, 0.582], [9.109, 4.887, 5.113], [0.615, 4.328, 5.54], [6.614, 10.361, 6.914], [3.466, 9.92, 0.599], [8.1, 0.684, 1.451], [5.375, 8.335, 5.44], [4.715, 8.144, 2.21], [3.114, 8.118, 7.919], [2.799, 5.768, 2.477], [2.705, 1.351, 11.018], [2.652, 9.795, 5.779], [6.063, 5.972, 3.618], [0.425, 11.273, 3.909], [1.757, 2.65, 8.184]], "H": [[4.746, 3.513, 10.958], [8.219, 5.816, 7.574], [4.773, 5.862, 0.584], [9.145, 10.344, 9.197], [1.579, 6.595, 11.328], [5.172, 8.008, 10.869], [6.15, 5.721, 2.543], [6.597, 4.276, 5.701], [7.251, 3.525, 9.459], [1.079, 9.646, 10.445], [6.597, 7.665, 7.965], [9.345, 4.572, 10.301], [3.87, 5.785, 9.247], [4.507, 4.699, 6.522], [9.558, 4.377, 1.754], [10.093, 7.198, 1.07], [9.521, 10.567, 11.089], [7.191, 2.292, 6.834], [4.307, 3.285, 9.134], [7.278, 9.668, 11.094]], "Si": [[1.407, 1.017, 9.133], [3.588, 2.85, 7.924], [10.906, 2.335, 2.312], [1.075, 4.057, 9.171], [0.872, 2.623, 6.438], [1.765, 1.125, 3.605], [5.431, 2.331, 2.856], [2.721, 0.162, 6.471], [9.952, 3.173, 5.391], [2.804, 6.833, 9.15], [3.542, 2.864, 5.216], [9.521, 0.576, 0.151], [3.407, 9.454, 2.394], [5.906, 7.861, 3.683], [1.762, 6.95, 3.597], [9.969, 9.443, 6.903], [8.767, 9.332, 4.453], [10.006, 3.395, 10.936], [5.146, 8.997, 0.575], [9.131, 6.328, 6.511], [3.628, 8.111, 6.152], [8.211, 11.316, 6.974], [8.411, 2.293, 2.467], [2.092, 5.28, 6.364], [7.887, 10.195, 2.092], [6.497, 0.427, 0.409], [5.935, 10.096, 5.08], [11.325, 6.829, 7.523], [5.899, 0.418, 8.032], [6.823, 8.479, 6.744], [10.445, 0.625, 4.985], [10.691, 7.942, 2.219], [1.181, 2.068, 0.369], [3.666, 6.696, 1.119], [3.496, 0.294, 1.041], [7.575, 2.074, 9.34], [7.199, 4.557, 4.353], [4.16, 5.519, 3.862], [4.803, 0.447, 4.17], [1.824, 9.364, 7.516], [10.873, 5.411, 4.567], [4.575, 2.034, 10.913], [1.753, 10.033, 4.258], [1.868, 9.005, 0.126], [10.402, 0.965, 8.57], [11.178, 10.617, 2.25], [2.487, 3.969, 2.668]]}}, "run_times": ["melt and quenches on learned NEPs in LAMMPS, and an anneal on PET-MAD-S 1.6, 6 runs (110 to 112 atoms): 4,125 to 5,482 s each on 4 vCPUs (AMD EPYC).", "r²SCAN+rVV10 relaxation in VASP, 5 runs (110 to 112 atoms): 459 to 1,306 s each on 16 vCPUs (AMD EPYC, Intel Xeon).", "r²SCAN response to a field in VASP, 3 runs (111 to 112 atoms): 1,269 to 2,100 s each on 16 vCPUs (AMD EPYC).", "r²SCAN response to a field in VASP (again, by damped steps, as the Born charges had missed their sum rule), 3 runs (111 to 112 atoms): 2,224 to 3,760 s each on 16 vCPUs (AMD EPYC).", "r²SCAN+rVV10 force constants in VASP, 3 runs (111 to 112 atoms): 608 to 850 s each on 16 vCPUs (AMD EPYC).", "r²SCAN+rVV10 elastic constants in VASP, 5 runs (110 to 112 atoms): 1,040 to 1,854 s each on 16 vCPUs (AMD EPYC, Intel Xeon).", "HSE06 levels in VASP, 3 runs (111 to 112 atoms): 113 to 128 s each on 16 vCPUs (AMD EPYC, Intel Xeon).", "r²SCAN optical spectrum in VASP, 3 runs (111 to 112 atoms): 358 to 451 s each on 16 vCPUs (AMD EPYC, Intel Xeon)."]}